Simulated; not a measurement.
{"formula": "CdGaSbTe", "space_group": "R3m", "property": "Seebeck coefficient against doping and temperature", "of": {"carriers": "electrons"}, "method": {"name": "Boltzmann equation at a constant relaxation time, on r²SCAN's bands with spin–orbit coupling and without rVV10", "program": "The DFT code and BoltzTraP2 26.3.1", "known_error": "In our tests on six undoped semimetals at 300 K, it had the wrong sign in four, and missed the measured coefficients by 9 to 177 μV/K. In later tests with the DFT code on ScAs and WSi₂, whose bands overlap by over 1 eV, it had the right signs, and missed their small coefficients by up to 7 μV/K. In our tests on 18 doped crystals with gaps under 1 eV in r²SCAN, it missed 76 measured coefficients by 24 μV/K in the median, and nine in ten by under 100."}, "notes": ["BoltzTraP2 interpolated the bands from 138 k-points that symmetry leaves distinct, and misses further points near the edges by about 4 meV.", "The undoped values hang on the gap, and the coefficient above all on the assumption that electrons and holes have the same relaxation time. At 300 K they hold only for a perfect crystal, since a real one's defects can outnumber so few carriers.", "Each mass is that of one parabolic band with as many electrons and the same conductivity or Seebeck coefficient. Those are of the electrons alone, and count the undoped crystal's own among them.", "The values without an axis are for grains of all orientations side by side.", "While one sign of carrier conducts, the coefficient depends on how the relaxation time changes with energy, and not on its length. The second set of values has scattering in proportion to the density of states, which in doped crystals missed measurements by more, nearly always falling short, and sometimes had the wrong sign.", "Doping only moves the Fermi level in the static crystal's bands, which is crude at 10²¹ per cm³. Phonon drag and polarons are left out, and whether the crystal can be so doped or so heated isn't calculated.", "The remaining notes are on the crystal's structure and ground state.", "The ground state's two gaps alone don't show whether spin–orbit coupling has inverted the bands.", "Without spin–orbit coupling, a narrow gap in r²SCAN+rVV10 of a compound of Sb, Te, Hg or Tl can be too wide as well as too narrow.", "With spin–orbit coupling a gap in r²SCAN+rVV10 is usually too narrow, unless the bands are inverted, so it needn't be nearer the real one than the gap without."], "caution": "Some of these results are doubtful; see the notes after them.", "values": {"net_doping_per_cm3": [1e+18, 1e+19, 1e+20, 1e+21], "seebeck_coefficient_microvolt_per_K": {"300 K": [-97, -45, null, null], "600 K": [-140, -96, null, null], "900 K": [-122, -143, null, null]}, "seebeck_coefficient_with_scattering_by_density_of_states_microvolt_per_K": {"300 K": [-30, 5, null, null], "600 K": [-69, 1, null, null], "900 K": [-66, -17, null, null]}, "seebeck_coefficient_by_axis_microvolt_per_K": {"a": {"300 K": [-98, -47, null, null], "600 K": [-144, -101, null, null], "900 K": [-134, -151, null, null]}, "c": {"300 K": [-89, -27, null, null], "600 K": [-116, -57, null, null], "900 K": [-44, -82, null, null]}}, "conductivity_over_relaxation_time_1e18_per_ohm_m_s": {"300 K": [0.63, 3.3, null, null], "600 K": [0.7, 3.1, null, null], "900 K": [1.3, 3.0, null, null]}, "conductivity_over_relaxation_time_by_axis_1e18_per_ohm_m_s": {"a": {"300 K": [0.78, 4.3, null, null], "600 K": [0.88, 4.1, null, null], "900 K": [1.7, 4.0, null, null]}, "c": {"300 K": [0.31, 1.3, null, null], "600 K": [0.33, 1.1, null, null], "900 K": [0.55, 0.97, null, null]}}, "undoped_seebeck_coefficient_microvolt_per_K": {"300 K": -159, "600 K": -116, "900 K": -106}, "undoped_seebeck_coefficient_with_scattering_by_density_of_states_microvolt_per_K": {"300 K": -192, "600 K": -101, "900 K": -74}, "undoped_seebeck_coefficient_by_axis_microvolt_per_K": {"a": {"300 K": -152, "600 K": -121, "900 K": -120}, "c": {"300 K": -192, "600 K": -89, "900 K": -24}}, "undoped_conductivity_over_relaxation_time_1e18_per_ohm_m_s": {"300 K": 0.065, "600 K": 0.47, "900 K": 1.2}, "undoped_conductivity_over_relaxation_time_by_axis_1e18_per_ohm_m_s": {"a": {"300 K": 0.081, "600 K": 0.59, "900 K": 1.6}, "c": {"300 K": 0.034, "600 K": 0.23, "900 K": 0.52}}, "undoped_carriers_of_each_sign_per_cm3": {"300 K": 6.5e+16, "600 K": 7.8e+17, "900 K": 2.9e+18}, "fermi_level_above_the_conduction_band_bottom_eV": {"300 K": [0.1, 0.3, null, null], "600 K": [0.09, 0.27, null, null], "900 K": [0.11, 0.24, null, null]}, "conductivity_mass_in_electron_masses": {"300 K": [0.045, 0.086, null, null], "600 K": [0.057, 0.09, null, null], "900 K": [0.08, 0.1, null, null]}, "seebeck_mass_in_electron_masses": {"300 K": [0.035, 0.07, null, null], "600 K": [0.045, 0.08, null, null], "900 K": [0.07, 0.098, null, null]}, "highest_power_factor_over_relaxation_time_1e10_W_per_m_K2_s": {"300 K": 2.0, "600 K": 6.7, "900 K": 14}, "doping_at_that_power_factor_per_cm3": {"300 K": 5e+19, "600 K": 5e+19, "900 K": 7e+19}, "seebeck_coefficient_at_that_power_factor_microvolt_per_K": {"300 K": -45, "600 K": -78, "900 K": -108}, "with_a_coefficient_of_at_least_100_microvolt_per_K": {"highest_power_factor_over_relaxation_time_1e10_W_per_m_K2_s": {"300 K": 0.6, "600 K": 2.7}, "doping_at_that_power_factor_per_cm3": {"300 K": 6e+17, "600 K": 8e+18}, "seebeck_coefficient_at_that_power_factor_microvolt_per_K": {"300 K": -117, "600 K": -100}}, "gap_of_these_bands_eV": 0.1}, "structure": {"cell": {"a": 4.419, "c": 22.231}, "sites": [["Cd", "3a", 0, 0, 0], ["Ga", "3a", 0, 0, 0.4945], ["Sb", "3a", 0, 0, 0.1249], ["Te", "3a", 0, 0, 0.6143]], "relaxed_in": "r²SCAN+rVV10", "starting_structure": "a calculated one, made by putting other elements into a structure from the Materials Project or the Crystallography Open Database and relaxing it with the learned potential PET-OMat"}, "ground_state": {"method": "r²SCAN+rVV10", "program": "dft", "energy_above_hull_meV_per_atom": 42, "magnetic_order": "none"}, "notes_on_the_results": {"notes": ["The undoped crystal's own electrons and holes change the coefficient by 10 μV/K or more up to 10¹⁸ per cm³ at 600 K and up to 10¹⁸ at 900 K, and the second set's often at heavier doping and lower temperature too. Those values hang on the gap, and on giving electrons and holes the same relaxation time. r²SCAN usually makes a gap too narrow. HSE06 gives these bands a gap of 0.41 eV.", "The bands have a gap of 0.10 eV, against a gap of 0.34 eV without spin–orbit coupling. A narrow gap or an overlap can change much with the method, and these results with it.", "Within 0.3 eV of their bottom, the conduction bands have minima at Γ (one valley).", "A null Seebeck coefficient at one doping is where the Fermi level would lie over 0.5 eV beyond the gap, which wasn't calculated.", "The highest power factor is sought among the dopings of 10¹⁷ to 10²¹ per cm³ that give the coefficient the carriers' own sign, and leave the Fermi level within 0.5 eV of the gap. At 300, 600 and 900 K it is still rising at one of those limits. At 300 and 600 K its coefficient is under 100 μV/K in size, so the carriers' own conduction of heat would leave a poor thermoelectric."]}, "run_times": {"this_property": ["r²SCAN single point, 2 runs (4 atoms): 5 s (75 k-points) and 7 s (338 k-points) on 4 vCPUs (Intel Xeon 6975P-C).", "r²SCAN single point with band energies, 3 runs (4 atoms, 196 k-points): from 4 s (bands at 3 k-points) to 12 s (bands at 98 k-points) on 4 vCPUs, summing to 23 s.", "r²SCAN+SOC single point with band energies, 2 runs (4 atoms, 196 k-points): 13 s (bands at 12 k-points) and 16 s (bands at 42 k-points) on 4 vCPUs (AMD EPYC).", "r²SCAN+SOC single point with band energies, 2 runs (4 atoms, 196 k-points): 11 s (bands at 47 k-points) and 13 s (bands at 65 k-points) on 16 vCPUs (AMD EPYC).", "BoltzTraP2, band interpolation and Boltzmann transport (4 atoms, 10 bands, 138 irreducible k-points): 23 s on 4 vCPUs (AMD EPYC).", "BoltzTraP2, band interpolation and search for valleys (4 atoms, 10 bands, 138 irreducible k-points): 20 s on 4 vCPUs (AMD EPYC).", "Together these used 14 vCPU-minutes."]}}